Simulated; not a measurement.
{"formula": "Ca2InSi2", "space_group": "Cmmm", "property": "plasma frequency and Fermi velocity", "method": {"name": "r²SCAN", "program": "The DFT code and BoltzTraP2 26.3.1", "known_error": "In our tests on 28 metals, its plasma frequencies missed the measured ones by 13% in the median and were mostly too high, most of all in the magnets Fe and FeSn, at 1.7 and 2.6 times the measured."}, "notes": ["BoltzTraP2 interpolated the bands from 735 irreducible k-points. The sums over the Fermi surface are at 300 K, without spin–orbit coupling. The plasma frequency is Drude's, unscreened. All electrons are taken to have one mean free path λ, which isn't calculated. Correlations that make electrons heavier are left out."], "structure": {"cell": {"a": 3.817, "b": 14.468, "c": 4.343}, "sites": [["Ca", "4i", 0, 0.1327, 0], ["In", "2c", 0.5, 0, 0.5], ["Si", "4j", 0, 0.2979, 0.5]], "relaxed_in": "r²SCAN", "starting_structure": "a calculated one from the Alexandria database"}, "values": {"plasma_frequency_eV": 4.51, "rms_fermi_velocity_1e5_m_per_s": 7.28, "resistivity_times_mean_free_path_1e-16_ohm_m2": 18.4, "lowest_plasma_frequency_eV": 4.24, "highest_plasma_frequency_eV": 4.89, "resistivity_times_mean_free_path_along_best_axis_1e-16_ohm_m2": 16.7, "resistivity_times_mean_free_path_along_worst_axis_1e-16_ohm_m2": 21.5}, "ground_state": {"method": "r²SCAN", "program": "dft", "energy_above_hull_meV_per_atom": 51, "magnetic_order": "none"}, "notes_on_the_results": {"notes": ["The plasma frequency is 4.89 eV along a, 4.37 along c and 4.24 along b, with a root mean square of 4.51. On their own k-mesh, these sums have 0.35 states per eV and atom at the Fermi level.", "The resistivity times λ is 16.7 × 10⁻¹⁶ Ω m² along a, 17.6 along c and 21.5 along b, with a harmonic mean of 18.4."]}, "run_times": {"this_property": ["r²SCAN single point with band energies, 4 runs (5 atoms, 400 k-points): from 11 s (bands at 302 k-points) to 17 s (bands at 320 k-points) on 4 vCPUs (AMD EPYC), summing to 56 s.", "r²SCAN single point with band energies (5 atoms, 400 k-points, bands at 735 k-points): 11 s on 16 vCPUs (AMD EPYC).", "BoltzTraP2, band interpolation and Boltzmann transport, 3 runs (5 atoms, 4 bands): from 7 s (116 irreducible k-points) to 9 s (302 irreducible k-points) on 4 vCPUs (AMD EPYC), summing to 24 s.", "Together these used 8.3 vCPU-minutes."]}}